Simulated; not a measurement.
{"formula": "Li2MnSnS4", "space_group": "Pna2_1", "property": "orbital make-up of the electronic states", "method": {"name": "r²SCAN, with Löwdin's projections of the states", "program": "our DFT code", "known_error": "In our tests on 61 crystals, our DFT code and VASP agreed within 0.05 eV on a centre and 1 point on a share nine times in ten, but another choice of orbitals often changes a share by 10 to 60% of itself, and typically moves a centre by 0.1 eV, or by 0.3 for an early metal's d and 0.7 for a metal's p."}, "notes": ["Our DFT code projects the states on free atoms' orbitals, made orthogonal by Löwdin's method, and our own script averages over energy, so counts and shares are approximate.", "A shell's centre is the mean energy of the middle 80% of its filled states, over all its element's atoms, and its marks are the means around their 10% and 90% points. Its count includes its share of the bonds, so a formally empty shell has one too.", "Energies are from the valence-band top, and states are counted down to −12 eV, or −17 for Sn 5s, Sn 5p and S 3p. A shell may have gaps between its marks, so its centre is a mean and needn't be a level. Weight in a distant band can pull a mark far out, and the centre too.", "The shares of the highest filled and the lowest empty state are means over any states that are degenerate with them. Those within 0.3 eV can differ, since a flatter band nearby can outweigh that state.", "The rest of the states lies in shells that aren't named, such as most elements' outer s, or in no orbital, as between the atoms. Most metals' empty p shells aren't projected on, so their neighbours' counts and shares take in part of that weight.", "These states are calculated without spin–orbit coupling, which would split Sn 5p.", "The remaining notes are on the crystal's structure and ground state.", "r²SCAN can choose the wrong magnetic order, or give one to a crystal that really has none."], "caution": "The crystal's structure or ground state is in some doubt; see the notes after the results.", "values": {"filled_shells": {"Mn 3d": {"electrons_per_atom": 5.3, "centre_eV": -2.12, "lower_mark_eV": -3.5, "upper_mark_eV": -0.3}, "Sn 5s": {"electrons_per_atom": 1.2, "centre_eV": -8.25, "lower_mark_eV": -13.1, "upper_mark_eV": -6.1}, "Sn 5p": {"electrons_per_atom": 2.0, "centre_eV": null, "lower_mark_eV": null, "upper_mark_eV": -2.2}, "S 3p": {"electrons_per_atom": 5.0, "centre_eV": -2.18, "lower_mark_eV": -4.2, "upper_mark_eV": -0.7}}, "shares_within_0.3_eV_of_the_valence_band_top_percent": {"S 3p": 64, "Mn 3d": 32, "Sn 5p": 1, "the rest": 4}, "shares_within_0.3_eV_of_the_conduction_band_bottom_percent": {"S 3p": 33, "Mn 3d": 27, "Sn 5s": 25, "Sn 5p": 2, "the rest": 13}, "shares_of_the_highest_filled_state_percent": {"S 3p": 69, "Mn 3d": 28, "Sn 5p": 1, "the rest": 2}, "shares_of_the_lowest_empty_state_percent": {"S 3p": 33, "Sn 5s": 27, "Mn 3d": 25, "Sn 5p": 3, "the rest": 13}}, "structure": {"cell": {"a": 13.689, "b": 8.01, "c": 6.45}, "sites": [["Li", "4a", 0.0803, 0.2467, 0], ["Li", "4a", 0.1648, 0.9977, 0.4978], ["Mn", "4a", 0.1657, 0.4935, 0.4969], ["Sn", "4a", 0.0852, 0.7441, 0.9961], ["S", "4a", 0.0804, 0.2478, 0.6189], ["S", "4a", 0.0887, 0.7439, 0.6226], ["S", "4a", 0.1669, 0.4983, 0.1215], ["S", "4a", 0.1668, 0.9916, 0.1184]], "relaxed_in": "r²SCAN", "starting_structure": "a calculated one from the Materials Project"}, "ground_state": {"method": "r²SCAN", "program": "our DFT code", "energy_above_hull_meV_per_atom": 0, "magnetic_order": "antiferromagnetic"}, "notes_on_the_results": {"notes": ["Part of Sn 5p lies far down, among the s bands, which pull its lower mark down to −12.1 eV, and can pull its centre too, which comes out at −5.63 eV, so neither is given as a value.", "The remaining notes are on the crystal's structure and ground state.", "Without a U, the gap in r²SCAN of a compound with moments on an open d shell can be several times too narrow."]}, "run_times": {"this_property": ["Our DFT code, r²SCAN single point with density of states (32 atoms, 36 k-points, 252-point k-mesh for the density of states, spin-polarised): 5.8 min on 16 vCPUs (AMD EPYC)."]}}